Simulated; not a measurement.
{"formula": "Ba2BiFeS5", "space_group": "Pnma", "property": "a calculation that gave no result", "of": "relaxed structure and ground state", "method": {"name": "rVV10", "program": "VASP 6.6.1", "in_general": "The crystal is relaxed with density functional theory in VASP, a plane-wave PAW code, using rVV10, a nonlocal van der Waals functional, with spin. DFT starts from a learned potential's guess (PET-MAD or PET-OMat) where that lies near the starting structure, and from the starting structure too where the guess goes far. A few collinear magnetic orders are tried wherever a moment survives, and the relaxation keeps the starting symmetry unless such an order lowers it. All this is at 0 K, for perfectly ordered crystals, without zero-point energy, spin–orbit coupling or a Hubbard U. VASP gives the energies, forces and stresses, and our own optimiser moves the atoms and the cell, with the stress corrected for the finite cutoff."}, "notes": ["Its times may leave out other runs that it had begun."], "structure": {"relaxed_in": null, "starting_structure": "a measured one from the Crystallography Open Database", "before_relaxation": {"space_group": "Pnma", "cell": {"a": 12.121, "b": 8.913, "c": 8.837}, "sites": [["Ba", "8d", 0.1774, 0.0089, 0.1166], ["Bi", "4c", 0.4827, 0.25, 0.9673], ["Fe", "4c", 0.4052, 0.25, 0.3279], ["S", "4c", 0.0054, 0.25, 0.963], ["S", "4c", 0.2249, 0.25, 0.3835], ["S", "4c", 0.2854, 0.25, 0.8737], ["S", "8d", 0.0552, 0.5457, 0.6815]]}}, "notes_on_the_results": {"notes": ["It was stopped before it finished."]}, "run_times": {"this_calculation": ["The learned potential PET-OMat, first guess at the structure, which DFT may not use (36 atoms): 11 s on 4 vCPUs (AMD EPYC).", "VASP, rVV10 single point, 17 runs: from 4.0 min (36 atoms, 12 k-points, light settings) to 54 min (72 atoms, 8 k-points, spin-polarised, light settings) on 32 vCPUs, summing to 6.1 h.", "The learned potential PET-OMat, finite-difference Hessian to precondition DFT's relaxation, 2 runs: 10 s (36 atoms) and 23 s (72 atoms) on 4 vCPUs (AMD EPYC).", "VASP, rVV10 relaxation, 2 runs (spin-polarised): 47 min (36 atoms, 18 k-points, 4 steps) and 2.0 h (72 atoms, 9 k-points, 5 steps) on 32 vCPUs.", "VASP, rVV10 single point with band energies, unfinished (72 atoms, 12 k-points, spin-polarised): 10 h on 32 vCPUs (AMD EPYC).", "Together these used 603 vCPU-hours."]}}